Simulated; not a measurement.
{"formula": "La3AuIn2", "space_group": "P4/mmm", "property": "magnetic ground state among collinear orders", "method": {"name": "r²SCAN", "program": "dft", "known_error": "On metals with no moment on V to Ni or in an f shell in our tests, it told rightly whether a magnet has a net moment or is an antiferromagnet in 4 of 7, gave moments to 7 of 18 that have no magnetic order, and made weak magnets' moments several times too large. Its competing phases and elements may have used any of our builds. Put on one zero, their energies agreed within 0.13 meV per atom in nine of ten, but about one magnetic run in fifty ended in another state."}, "notes": ["The moments are spins alone, and a site's is that within a sphere whose radius is about 0.4 of its atom's shortest bond.", "A label such as La1 counts that element's sites, in the structure's order.", "The values with spin–orbit coupling rest on a further run, with no atom moved and the spins started along c. All the others leave it out.", "The polarisation is averaged over about 0.1 eV."], "caution": "Some of these results are doubtful; see the notes after them.", "structure": {"cell": {"a": 3.74, "c": 12.656}, "sites": [["La", "1a", 0, 0, 0], ["La", "2g", 0, 0, 0.3492], ["Au", "1d", 0.5, 0.5, 0.5], ["In", "2h", 0.5, 0.5, 0.1754]], "relaxed_in": "r²SCAN", "starting_structure": "a calculated one from the Alexandria database"}, "values": {"magnetic_order": "ferromagnetic", "kind_of_order_is_decided_in_this_method": false, "net_moment_μB_per_formula_unit": 0.33, "magnetisation_T": 0.022, "site_moments_μB": {"La1": -0.07, "La2": 0.11}, "spin_polarisation_at_fermi_level_percent": 14, "with_spin_orbit": {"net_spin_moment_μB_per_formula_unit": 0.29}, "without_it_on_the_same_k_points": {"net_spin_moment_μB_per_formula_unit": 0.34}, "list_of_orders": [{"order": "parallel spins", "energy_meV_per_magnetic_atom": 0}, {"order": "no moments", "energy_meV_per_magnetic_atom": 3.1}]}, "ground_state": {"method": "r²SCAN", "program": "dft", "energy_above_hull_meV_per_atom": 40}, "notes_on_the_results": {"notes": ["By their coarse meshes of k-points, the list's energies can be several meV off.", "The magnetic order is undecided, since the lowest states are too close to rank with confidence. One of them has no moments, and the values are for another. DFT often gives a metal weak moments that the real one lacks, so this one's may not be real.", "No state is clearly lower than this one, of those found from seven collinear starts. The list's distances and energies, per La, are from rougher runs with fewer k-points, on the structure relaxed from parallel spins. With the two compared states relaxed and with the full k-points, the best other state lies 1.5 meV per La higher. One rougher run, whose opposed spins are slight within the atomic spheres, ended 0.4 meV per La below parallel spins, and isn't counted among the other states."]}}